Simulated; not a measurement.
{"formula": "Sn3Sb2Se", "space_group": "P2_1/c", "property": "electric field gradients and quadrupole couplings", "method": {"name": "r²SCAN+rVV10", "program": "dft", "known_error": "In our tests on 74 crystals, 83 quadrupole couplings of various elements lay typically 10% from the measured ones, and within 25% four times in five, though small ones can be far off."}, "notes": ["The gradients are for atoms at rest. Vzz is the tensor's principal value of largest size. A coupling is the size of eQVzz/h, for the isotope's tabulated quadrupole moment Q (Stone, IAEA, INDC(NDS)-0833, 2021). A site's number counts its element's sites in the structure's order.", "Spin–orbit coupling is left out, which can move the gradients at and beside Sn and Sb. In our tests it moved some heavy elements' by next to nothing, and Bi's in Bi₂Se₃ by over half."], "caution": "Some of these results are doubtful; see the notes after them.", "structure": {"cell": {"a": 6.061, "b": 12.852, "c": 8.619, "beta": 90.16}, "sites": [["Sn", "4e", 0.2287, 0.0823, 0.1197], ["Sn", "4e", 0.247, 0.7434, 0.6159], ["Sn", "4e", 0.2526, 0.0853, 0.621], ["Sb", "4e", 0.2489, 0.5828, 0.8762], ["Sb", "4e", 0.2554, 0.2505, 0.8755], ["Se", "4e", 0.2355, 0.5861, 0.3812]], "relaxed_in": "r²SCAN+rVV10", "starting_structure": "a calculated one from the Alexandria database"}, "values": {"sites": {"Sn1": {"Vzz_1e21_V_per_m2": -12.8, "asymmetry": 0.67}, "Sn2": {"Vzz_1e21_V_per_m2": 15.3, "asymmetry": 0.02}, "Sn3": {"Vzz_1e21_V_per_m2": 6.44, "asymmetry": 0.38}, "Sb1": {"Vzz_1e21_V_per_m2": 2.69, "asymmetry": 0.95, "Vzz_axis": "at 70° to its shortest bond (to Sn)", "isotope": "121Sb", "quadrupole_coupling_size_MHz": 35.3, "highest_NQR_line_MHz": 9.4}, "Sb2": {"Vzz_1e21_V_per_m2": 3.35, "asymmetry": 0.79, "Vzz_axis": "towards a neighbouring Sn", "isotope": "121Sb", "quadrupole_coupling_size_MHz": 44.0, "highest_NQR_line_MHz": 12.0}, "Se": {"Vzz_1e21_V_per_m2": -2.27, "asymmetry": 0.42}}}, "ground_state": {"method": "r²SCAN+rVV10", "program": "dft", "energy_above_hull_meV_per_atom": 35, "magnetic_order": "none"}, "notes_on_the_results": {"notes": ["At Sb1, a coarser mesh of k-points changes the gradient by 19%.", "At Sb2, a coarser mesh of k-points changes the gradient by 9%.", "By Löwdin's projections, Sb1's p orbital along the axis of Vzz holds 1.10 electrons, and the two across it 1.12 each on average; Sb2's p orbital along the axis of Vzz holds 1.11 electrons, and the two across it 1.14 each on average. These counts move charge from anions to cations, so they compare only between sites with like neighbours, and to about 0.03 electron. In our tests an imbalance of under 0.2 electron followed the gradient poorly.", "At Sn1, Sn2, Sn3 and Se, a coarser mesh of k-points may change the gradient by up to a quarter, or by 0.04 × 10²¹ V/m² where it is small.", "Where the asymmetry is near 1, Vzz's sign and axis say little."]}, "run_times": {"this_property": ["r²SCAN+rVV10 single point with electric field gradients, 2 runs (24 atoms): 54 s (144 k-points) and 2.4 min (288 k-points) on 16 vCPUs (Intel Xeon).", "r²SCAN+rVV10 single point (24 atoms, 144 k-points): 95 s on 16 vCPUs (Intel Xeon).", "Together these used 78 vCPU-minutes."]}}